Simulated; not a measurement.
{"formula": "SrMgF4", "space_group": "Cmc2_1", "property": "Raman spectrum", "method": {"name": "harmonic modes at Γ, from force constants, Born charges and Raman tensors by perturbation theory in r²SCAN, with Placzek's formula for a powder's areas at 532 nm and 300 K, off resonance", "program": "The DFT code, with our own scripts for the modes, their symmetries and their areas", "known_error": "In our tests on 40 insulators, half of 110 measured Raman lines were met within 1.4%, and nine in ten within 7%; the line of largest area was the one that is measured strongest in 8 of 10 crystals (whose spectra we took from memory), and no efficiency was set against a measured one."}, "notes": ["Strongest means of largest area. Widths aren't calculated, and a narrow line may stand taller.", "Only a few kinds of bond are examined in naming a mode's motion, so it may also stretch others.", "Stability away from Γ wasn't calculated.", "The remaining notes are on the crystal's structure and ground state.", "The gap of a halide in r²SCAN is typically 25 to 35% too narrow, by our tests."], "values": {"lines_allowed_by_symmetry": 33, "strongest_line_cm-1": 283, "strongest_line_percent_of_area": 21, "strongest_line_efficiency_1e-9_per_cm_per_sr": 3.0, "total_efficiency_1e-9_per_cm_per_sr": 14, "lines": [{"frequency_cm-1": 61, "symmetry": "B2", "area_percent_of_strongest": 36, "kinetic_energy_and_motion": "Sr 51%, F 45%"}, {"frequency_cm-1": 93, "symmetry": "A1", "area_percent_of_strongest": 22, "kinetic_energy_and_motion": "Sr 84%, F 15%"}, {"frequency_cm-1": 103, "symmetry": "A2", "area_percent_of_strongest": 19, "kinetic_energy_and_motion": "Sr 81%"}, {"frequency_cm-1": 121, "symmetry": "B2", "area_percent_of_strongest": 12, "kinetic_energy_and_motion": "F 67%, Sr 24%"}, {"frequency_cm-1": 128, "symmetry": "A1", "area_percent_of_strongest": 26, "kinetic_energy_and_motion": "F 75%, Sr 15%"}, {"frequency_cm-1": 135, "symmetry": "B1", "area_percent_of_strongest": 9, "kinetic_energy_and_motion": "F 54%, Sr 34%"}, {"frequency_cm-1": 172, "symmetry": "A1", "area_percent_of_strongest": 34, "kinetic_energy_and_motion": "F 82%"}, {"frequency_cm-1": 178, "symmetry": "B2", "area_percent_of_strongest": 18, "kinetic_energy_and_motion": "Sr 59%, F 40%"}, {"frequency_cm-1": 192, "symmetry": "A1", "area_percent_of_strongest": 6, "kinetic_energy_and_motion": "F 71%, Sr 23%"}, {"frequency_cm-1": 192, "symmetry": "A2", "area_percent_of_strongest": 35, "kinetic_energy_and_motion": "F 92%"}, {"frequency_cm-1": 196, "symmetry": "B2", "area_percent_of_strongest": "<1", "kinetic_energy_and_motion": "F 92%"}, {"frequency_cm-1": 202, "symmetry": "A2", "area_percent_of_strongest": 12, "kinetic_energy_and_motion": "F 51%, Mg 38%"}, {"frequency_cm-1": 225, "symmetry": "A1", "area_percent_of_strongest": 13, "kinetic_energy_and_motion": "F 93%"}, {"frequency_cm-1": 225, "symmetry": "B2", "area_percent_of_strongest": 17, "kinetic_energy_and_motion": "F 82%"}, {"frequency_cm-1": 229, "symmetry": "B1", "area_percent_of_strongest": 2, "kinetic_energy_and_motion": "F 77%, Sr 18%"}, {"frequency_cm-1": 235, "symmetry": "A2", "area_percent_of_strongest": "<1", "kinetic_energy_and_motion": "F 93%"}, {"frequency_cm-1": 265, "symmetry": "A1", "area_percent_of_strongest": 10, "kinetic_energy_and_motion": "F 86%"}, {"frequency_cm-1": 283, "symmetry": "B1", "area_percent_of_strongest": 100, "kinetic_energy_and_motion": "F 98%"}, {"frequency_cm-1": 290, "symmetry": "B1", "area_percent_of_strongest": "<1", "kinetic_energy_and_motion": "F 61%, Mg 38%"}, {"frequency_cm-1": 299, "symmetry": "B2", "area_percent_of_strongest": 2, "kinetic_energy_and_motion": "F 84%"}, {"frequency_cm-1": 301, "symmetry": "A2", "area_percent_of_strongest": 3, "kinetic_energy_and_motion": "F 83%"}, {"frequency_cm-1": 317, "symmetry": "B2", "area_percent_of_strongest": 3, "kinetic_energy_and_motion": "F 82%, Mg 15%"}, {"frequency_cm-1": 321, "symmetry": "A1", "area_percent_of_strongest": 36, "kinetic_energy_and_motion": "F 82%, Mg 16%"}, {"frequency_cm-1": 345, "symmetry": "A1", "area_percent_of_strongest": 20, "kinetic_energy_and_motion": "F 72%, Mg 27%"}, {"frequency_cm-1": 354, "symmetry": "A1", "area_percent_of_strongest": 14, "kinetic_energy_and_motion": "F 70%, Mg 28%"}, {"frequency_cm-1": 374, "symmetry": "B2", "area_percent_of_strongest": 4, "kinetic_energy_and_motion": "F 83%, Mg 15%"}, {"frequency_cm-1": 413, "symmetry": "B2", "area_percent_of_strongest": 4, "kinetic_energy_and_motion": "F 73%, Mg 27%; stretches Mg–F"}, {"frequency_cm-1": 454, "symmetry": "B2", "area_percent_of_strongest": 1, "kinetic_energy_and_motion": "Mg 59%, F 40%; stretches Mg–F"}, {"frequency_cm-1": 476, "symmetry": "A1", "area_percent_of_strongest": 10, "kinetic_energy_and_motion": "F 55%, Mg 44%; stretches Mg–F"}, {"frequency_cm-1": 501, "symmetry": "A2", "area_percent_of_strongest": "<1", "kinetic_energy_and_motion": "F 68%, Mg 32%; stretches Mg–F"}, {"frequency_cm-1": 501, "symmetry": "A1", "area_percent_of_strongest": 7, "kinetic_energy_and_motion": "F 59%, Mg 41%; stretches Mg–F"}, {"frequency_cm-1": 503, "symmetry": "B1", "area_percent_of_strongest": 1, "kinetic_energy_and_motion": "F 69%, Mg 31%; stretches Mg–F"}, {"frequency_cm-1": 518, "symmetry": "B2", "area_percent_of_strongest": "<1", "kinetic_energy_and_motion": "F 71%, Mg 28%; stretches Mg–F"}], "optical_modes_by_where_symmetry_allows_them": {"Raman": "6A2", "Raman and infrared": "11A1 + 5B1 + 11B2"}, "mean_electronic_permittivity": 2.1}, "structure": {"cell": {"a": 3.942, "b": 14.403, "c": 5.61}, "sites": [["Sr", "4a", 0, 0.1578, 0], ["Mg", "4a", 0, 0.4156, 0.0532], ["F", "4a", 0, 0.0844, 0.5743], ["F", "4a", 0, 0.2984, 0.2457], ["F", "4a", 0, 0.3384, 0.7684], ["F", "4a", 0, 0.4659, 0.3888]], "relaxed_in": "r²SCAN", "starting_structure": "a measured one from the Crystallography Open Database"}, "ground_state": {"method": "r²SCAN", "program": "dft", "energy_above_hull_meV_per_atom": 18, "magnetic_order": "none"}, "notes_on_the_results": {"notes": ["In the vibration at 283 cm⁻¹, with the largest move of an atom taken as 0.1 Å, the first-order changes of length include −0.08 to +0.08 Å for Sr–F (2.45 to 2.91 Å long, and changing most at 2.48).", "Polar modes are given at their transverse frequencies, with only the Raman area that is scattered within about 15 cm⁻¹ of those. Their longitudinal and oblique waves scatter at other frequencies, up to 575 cm⁻¹, and are left out of the lines, the total and the shares."]}, "run_times": {"this_property": ["r²SCAN DFPT Γ-point phonons, permittivity and Born charges with their ground state (12 atoms, 60 k-points, further k-points of its own for the field's response): 22 s on 16 vCPUs (AMD EPYC).", "r²SCAN DFPT Raman tensors and χ⁽²⁾ with their ground state (12 atoms, 48 k-points, 100-point k-mesh for the density and further k-points of its own for the field's response): 20 s on 16 vCPUs (AMD EPYC).", "Together these used 11 vCPU-minutes."]}}